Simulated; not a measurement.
{"formula": "CsSmSiS4", "space_group": "P2_12_12_1", "property": "Pockels effect", "method": {"name": "r²SCAN perturbation theory for χ⁽²⁾, the Raman tensors and the Born charges, and r²SCAN+rVV10 finite displacements for the vibrations at Γ, in a clamped cell at 0 K and at low optical frequency", "program": "Our DFT code, with our own scripts for combining those by Veithen, Gonze and Ghosez's formula", "known_error": "In our tests on ten bulk crystals with gaps over 1.5 eV in r²SCAN, a main entry was typically 16% from the measured one and 0.6 to 1.3 times it, but three or four times off against films of AlN and GaN, and other entries were rougher."}, "notes": ["r is in Voigt's notation, with x, y and z along a, b and c. Symmetry gives the entries that aren't listed, and all change sign in the inverted crystal.", "Each largest value is over all polarisations of the light and directions of the field. The field's sense, which isn't given, is the one that makes r positive, and its parts' signs follow that.", "A field E changes the refractive index n by −n³rE/2.", "The tests that give the known error had no compound of Sm.", "The remaining notes are on the crystal's structure and ground state.", "Sm is calculated as trivalent, with its 4f electrons held in the core, so their moment and levels are left out. Its PAW file is pslibrary's, regenerated with an added f projector that was set by agreement with VASP.", "Sm's empty 4f level may really lie below the conduction band, and narrow the gap.", "The gap in r²SCAN+rVV10 is usually too narrow, unless a real 4f level lies inside it."], "structure": {"cell": {"a": 6.378, "b": 6.708, "c": 17.629}, "sites": [["Cs", "4a", -0.0032, 0.0098, 0.0325], ["Sm", "4a", 0.2069, 0.5164, 0.728], ["Si", "4a", 0.2109, 0.0182, 0.3353], ["S", "4a", 0.0517, 0.5147, 0.0933], ["S", "4a", 0.0698, 0.7489, 0.8564], ["S", "4a", 0.1061, 0.246, 0.8482], ["S", "4a", 0.1181, 0.0651, 0.221]], "relaxed_in": "r²SCAN+rVV10", "starting_structure": "a measured one from the Crystallography Open Database"}, "values": {"largest_r_pm_per_V": 0.67, "largest_n3r_pm_per_V": 5.88, "largest_n3r_over_the_permittivity_along_the_field_pm_per_V": 0.62, "of_the_largest_r": {"light_polarised": "at θ = 45° from z and φ = 0° from x", "field": "along b", "electrons_part_pm_per_V": 0.16, "ions_part_pm_per_V": 0.52, "clamped_permittivity_along_the_field": 9.47, "vibrations_that_give_most": [{"frequency_cm-1": 100, "part_pm_per_V": 0.58, "kinetic_energy": "67% on S and 24% on Sm"}]}, "r_pm_per_V": {"r52": 0.67, "r41": 0.3, "r63": 0.27}, "electrons_parts_pm_per_V": {"r52": 0.16, "r41": 0.16, "r63": 0.13}, "ions_parts_pm_per_V": {"r52": 0.52, "r41": 0.13, "r63": 0.14}, "refractive_indices_for_light_polarised": {"along a": 2.165, "along b": 2.123, "along c": 1.954}}, "ground_state": {"method": "r²SCAN+rVV10", "program": "our DFT code", "energy_above_hull_meV_per_atom": 0, "magnetic_order_without_4f_moments": "none"}, "notes_on_the_results": {"notes": ["The electrons' response keeps r²SCAN's own gap, which is about 3.3 eV on its k-mesh, though a mesh can miss the band edges. The cell is clamped, as above its acoustic resonances, so the part that a piezoelectric strain adds is left out.", "The product n³r is largest for about the same light and field as r.", "The ratio of n³r to the clamped permittivity along the field is largest for about the same light and field as r."]}, "run_times": {"this_property": ["Our DFT code, r²SCAN DFPT Raman tensors and χ⁽²⁾ with their ground state (28 atoms, 9 k-points, 72-point k-mesh for the field's response in a reduced basis): 29 min on 16 vCPUs (Intel Xeon).", "Our DFT code, r²SCAN+rVV10 finite-difference Γ-point phonons with their ground state (28 atoms, 12 k-points): 48 min on 16 vCPUs (Intel Xeon).", "Our DFT code, r²SCAN DFPT permittivity and Born charges with their ground state (28 atoms, 12 k-points, 72-point k-mesh for the field's response in a reduced basis): 62 s on one H100 GPU.", "Together these used 20 vCPU-hours and 62 s of an H100."]}}